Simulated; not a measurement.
{"formula": "Pd7ZnSb2", "space_group": "I4/mmm", "property": "optical response and colour of a metal", "method": {"name": "r²SCAN", "program": "dft", "known_error": "In our tests on 21 metals, its reflectance near 633 nm missed the measured one by 4 percentage points in the median, but by 19 to 28 in copper, TiN and AuAl₂, and in an earlier test by 38 in VN."}, "notes": ["The spectrum is that of independent particles, without local fields or spin–orbit coupling. The free electrons' damping isn't calculated, but taken as 0.1 eV. The transitions between bands are smeared by 0.1 eV, and their lifetimes, which would smooth peaks and dips, are left out.", "A reflectance is a flat surface's at normal incidence, and the colour is that of its mirror reflection in daylight. They and ε are means over polarisations. The film is free-standing and has that mean ε, and the sunlight is AM1.5G. The sphere is far smaller than the wavelength, and a value for a range is a mean over photon energy.", "The lowest plasmon is taken as the first energy at which ε₁ rises through zero with an ε₂ under 2, or under 5 if that zero is sharp."], "values": {"unscreened_plasma_energy_of_free_electrons_eV": 5.28, "least_unscreened_plasma_energy_over_polarisations_eV": 4.69, "polarisation_of_plasmon_and_onset": "along c", "lowest_plasmon_eV": null, "interband_onset_eV": null, "reflectance_percent": {"450 nm": 56, "550 nm": 60, "633 nm": 62, "650 nm": 63}, "permittivity_at_633_nm": {"ε1": -7.7, "ε2": 19}, "interband_ε2": {"0.5 eV": 59, "0.75 eV": 31, "1 eV": 22, "1.25 eV": 25, "1.5 eV": 28, "2 eV": 18, "3 eV": 10, "5 eV": 5.2}, "plasmonic_quality_−ε1/ε2_at_633_nm": 0.4, "colour_CIELAB": {"L*": 82, "a*": 0, "b*": 3, "C*": 3}, "sunlight_absorbed_by_an_opaque_piece_percent": 36, "daylight_through_a_10_nm_film_percent": 25, "width_of_hyperbolic_range_eV": 0.0, "absorption_of_a_small_sphere_in_water_um2_per_um3": {"400 to 700 nm": 18, "700 to 1350 nm": 5.0}, "mean_interband_ε2_from_800_to_2500_nm": 29}, "structure": {"cell": {"a": 4.008, "c": 21.566}, "sites": [["Pd", "2a", 0, 0, 0], ["Pd", "4d", 0, 0.5, 0.25], ["Pd", "8g", 0, 0.5, 0.0865], ["Zn", "2b", 0, 0, 0.5], ["Sb", "4e", 0, 0, 0.1662]], "relaxed_in": "r²SCAN", "starting_structure": "a guess, made by putting other elements into a known structure and scaling its cell"}, "ground_state": {"method": "r²SCAN", "program": "dft", "energy_above_hull_meV_per_atom": 70, "magnetic_order": "none"}, "notes_on_the_results": {"notes": ["The free electrons' plasma energy is 5.28 eV (4.7 across c and 6.3 along c). The plasmon is given for light polarised along c, where the crystal conducts best. That polarisation's ε₁ first rises through zero at 8.30 eV, but with an ε₂ of 2.8 that is too damped to count as a plasmon. With such a loss a zero counts only if its width is under a fifth of its energy, and this one's width is 5.36 eV. That polarisation has no plasmon up to 24 eV.", "Up to 8 eV, the mean ε₂ of the transitions between bands has a local peak of 29 at 1.4 eV. For light polarised along c, the ε₂ of the transitions between bands is already over 1 at 0.3 eV, the lowest energy that is looked at, so no onset is given.", "At 633 nm, depending on the polarisation, it reflects 60% across c and 67% along c, a contrast of 8 points by the unrounded values.", "The absorption of a small sphere of it in water has no strong, clear peak between 0.5 and 5 eV, but rises to 82 μm² per μm³ by 5 eV. The sphere's plasmon needs ε₁ near −3.5 and a small ε₂.", "From 7.30 eV to 8 eV, the highest that is looked at, ε₁ is negative for one polarisation and positive for another, and that is the widest of several such stretches. But to count as hyperbolic it has to be larger in size than ε₂ in both, and no such range is 0.05 eV wide. Within that stretch it comes nearest at 7.90 eV, where ε is 0.37 + 3.2i across c and −0.37 + 3.1i along c."]}, "run_times": {"this_property": ["r²SCAN single point with independent-particle optics (10 atoms, 324 k-points, 162-point k-mesh for the optics, 172 bands, k·p interpolation between the k-points): 2.6 min on 4 vCPUs (AMD EPYC)."]}}